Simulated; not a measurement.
{"material": "Cmcm NbB(010) on P-3m1 ZrTe₂(0001)", "family": "joints between two conductors", "design": {"substrate": "ZrTe2", "film": "NbB", "fit": 1}, "method": "One abrupt interface between two stoichiometric slabs in vacuum, at 0 K, with the film strained to the substrate. Indices are on the axes of each space group's standard setting. Each crystal was relaxed beforehand in r²SCAN+rVV10 in VASP. The learned potential PET-MAD ranked its faces and endings, and with D3 chose the arrangement, and but for magnetic metals and some other magnets set the film's thinning and inner displacements and each slab's far face, which DFT holds as they are. r²SCAN+rVV10 in our DFT code (PAW, 480 eV, dipole correction) relaxed up to 6 Å on each side of the interface, and the same atoms of each slab alone, for up to three pairs of endings. The values are those of the pair with the highest work of separation less the cost of its two cuts, which is the potential's less what the bare slabs gain in DFT.", "check_against_measurements": {"summary": "The works were compared with published values for 30 pairs. The 6 pairs of solid elements, whose values rest on estimated surface energies, were 0.27 J/m² off (root mean square), but the 24 of a metal on a carbide, nitride or boride, mostly measured as liquid drops and then raised by 28% (the median by which the solid metals' calculated surface energies exceed their liquids' measured surface tensions), were 1.3 J/m² too high on average, and their differences hardly beat predicting none (1.15 against 1.26 J/m²). The work functions of 41 faces, nearly all of elements, were 0.31 eV off, and 0.11 eV too low on average. Works between other compounds, and the distance, are unchecked. About a fifth of the library was added after this comparison: most of its magnets, ordered alloys and semimetals, every crystal of over 24 atoms, and those with Pr, Nd or a noble gas.", "properties": {"work of separation": {"bar": "missed, with an error in a change of 1.18 J/m², against a bar of 0.45 and 1.44 for predicting no change", "least_change_taken_as_resolved": "1.45 J/m²"}, "contact potential": {"bar": "missed, with an error in a change of 0.41 eV, against a bar of 0.30 and 0.82 for predicting no change", "least_change_taken_as_resolved": "0.45 eV"}}}, "warnings": ["Nothing tests how far the two crystals would react in time, or whether this interface could be grown. Other faces, endings or oxygen contents can give very different values."], "caution": "Some of these results are doubtful; see the notes after them.", "substrate": {"formula": "ZrTe2", "space_group": "P-3m1", "lattice_lengths_A": [3.989, 3.989, 6.779], "face": "(0001)", "cells_in_the_ending": 1, "outer_planes_before_relaxing": "Te, Zr at 1.8 Å", "on_the_relaxed_bare_face": "each element's outermost atom lies at a depth of 0.0 Å for Te and 1.8 Å for Zr", "bare_work_function_eV": 5.01}, "film": {"formula": "NbB", "space_group": "Cmcm", "lattice_lengths_A": [3.292, 8.725, 3.164], "face": "(010)", "cells_in_the_ending": 1, "outer_planes_before_relaxing": "Nb, B at 0.8 Å, B at 1.8 Å, Nb at 2.5 Å", "on_the_relaxed_bare_face": "each element's outermost atom lies at a depth of 0.0 Å for Nb and 0.7 Å for B", "note": "The lattice lengths are the unstrained crystal's, and the bare levels the strained film's.", "bare_work_function_eV": 3.79}, "fit": "10 cells of NbB(010) on 8 of ZrTe₂(0001), with [100] along [1-100], in 110.2 Å² and 168 atoms; the film is strained by +4.9% and +0.8% in the plane and −1.1% along its normal", "values": {"work_of_separation_J_per_m2": 2.01, "shortest_distance_across_A": 2.82, "contact_potential_eV": -1.22}, "standard_errors": {}, "definitions": {"work_of_separation_J_per_m2": "The energy to part the interface into two relaxed slabs, with the film still strained.", "shortest_distance_across_A": "The shortest distance between an atom of the substrate and one of the film.", "contact_potential_eV": "The film's work function less the substrate's, on the bare faces that join."}, "search": ["the learned potential PET-MAD, with D3's dispersion, relaxed 32 placings, and has a work of separation of 2.01 J/m² for this one", "ZrTe₂ ends, before relaxing and in one cell of its face, in Te, Zr at 1.8 Å", "NbB ends, before relaxing and in one cell of its face, in Nb, B at 0.8 Å, B at 1.8 Å, Nb at 2.5 Å"], "other_endings": [], "bonding": "shortest distance across 2.82 Å (Nb–Te, the film's atom first); contacts within 1.17 times their covalent radii and 0.7 Å of both atoms' shortest: Nb–Te 20.0 per nm² at 2.82–3.46 Å", "structure": {"cell_A": [[0.0, 6.908, 0.0], [-15.954, 0.0, 0.0], [0.0, 0.0, 38.4]], "symbols": "Te Zr Te Te Zr Te Te Zr Te Te Zr Te Te Zr Te Te Zr Te Te Zr Te Te Zr Te Te Zr Te Te Zr Te Te Zr Te Te Zr Te Te Zr Te Te Zr Te Te Zr Te Te Zr Te Nb B B Nb Nb B B Nb Nb B B Nb Nb B B Nb Nb B B Nb Nb B B Nb Nb B B Nb Nb B B Nb Nb B B Nb Nb B B Nb Nb B B Nb Nb B B Nb Nb B B Nb Nb B B Nb Nb B B Nb Nb B B Nb Nb B B Nb Nb B B Nb Nb B B Nb Nb B B Nb Nb B B Nb Nb B B Nb Nb B B Nb Nb B B Nb Nb B B Nb Nb B B Nb Nb B B Nb Nb B B Nb Nb B B Nb Nb B B Nb", "substrate_atoms": 48, "positions_from_the_learned_potential_A": [[-9.98, 1.15, 7.47], [-11.98, 6.89, 9.24], [-11.98, 2.3, 11.0], [-9.98, 1.24, 14.22], [-11.79, 6.76, 15.97], [-11.98, 2.28, 17.6], [-11.97, 4.6, 7.47], [-13.97, 3.44, 9.24], [-13.97, 5.75, 11.0], [-12.01, 4.54, 14.2], [-14.13, 3.48, 15.9], [-13.96, 5.74, 17.77], [-5.99, 1.15, 7.47], [-7.99, 6.89, 9.24], [-7.99, 2.3, 11.0], [-6.08, 1.07, 14.26], [-8.21, 6.79, 15.97], [-7.97, 2.28, 17.66], [-7.98, 4.6, 7.47], [-9.98, 3.44, 9.24], [-9.98, 5.75, 11.0], [-7.86, 4.52, 14.27], [-9.96, 3.64, 16.0], [-10.0, 5.75, 18.07], [-2.0, 1.15, 7.47], [-4.0, 6.89, 9.24], [-4.0, 2.3, 11.0], [-1.95, 1.1, 14.18], [-4.0, 0.19, 15.99], [-3.94, 2.3, 18.04], [-3.99, 4.6, 7.47], [-6.0, 3.44, 9.24], [-5.99, 5.75, 11.0], [-3.94, 4.69, 14.22], [-5.72, 3.34, 15.96], [-5.96, 5.73, 17.67], [-13.97, 1.15, 7.47], [-0.01, 6.89, 9.24], [-0.01, 2.3, 11.0], [-13.84, 1.13, 14.22], [-15.82, 0.08, 15.91], [-0.01, 2.29, 17.83], [-0.01, 4.6, 7.47], [-2.01, 3.44, 9.24], [-2.01, 5.75, 11.0], [-0.11, 4.61, 14.22], [-2.13, 3.3, 15.97], [-1.97, 5.73, 17.6], [-0.55, 0.42, 30.93], [-2.14, 2.14, 30.24], [-0.55, 2.14, 29.26], [-2.14, 0.41, 28.54], [-0.54, 2.14, 26.71], [-2.14, 3.87, 25.99], [-0.54, 0.42, 24.96], [-2.14, 2.14, 24.24], [-0.55, 0.41, 22.41], [-2.14, 2.15, 21.69], [-0.56, 2.14, 20.76], [-2.12, 3.88, 19.86], [-0.55, 3.87, 30.93], [-2.14, 5.59, 30.24], [-0.55, 5.6, 29.26], [-2.14, 3.87, 28.54], [-0.54, 5.6, 26.71], [-2.14, 0.42, 25.99], [-0.54, 3.87, 24.96], [-2.14, 5.6, 24.24], [-0.54, 3.87, 22.4], [-2.14, 5.58, 21.64], [-0.53, 5.59, 20.71], [-2.16, 0.38, 19.95], [-3.74, 0.42, 30.93], [-5.33, 2.14, 30.24], [-3.74, 2.14, 29.26], [-5.33, 0.41, 28.54], [-3.74, 2.14, 26.71], [-5.33, 3.87, 25.99], [-3.73, 0.42, 24.96], [-5.33, 2.15, 24.24], [-3.73, 0.41, 22.41], [-5.33, 2.15, 21.67], [-3.73, 2.14, 20.79], [-5.38, 3.93, 19.92], [-3.74, 3.87, 30.93], [-5.33, 5.59, 30.24], [-3.74, 5.6, 29.26], [-5.33, 3.87, 28.54], [-3.74, 5.6, 26.71], [-5.33, 0.42, 25.99], [-3.73, 3.87, 24.96], [-5.33, 5.6, 24.24], [-3.73, 3.86, 22.4], [-5.34, 5.6, 21.68], [-3.74, 5.58, 20.72], [-5.3, 0.39, 19.94], [-6.93, 0.42, 30.93], [-8.52, 2.14, 30.24], [-6.93, 2.14, 29.26], [-8.52, 0.41, 28.54], [-6.93, 2.14, 26.71], [-8.52, 3.87, 25.99], [-6.93, 0.42, 24.96], [-8.52, 2.14, 24.24], [-6.92, 0.42, 22.41], [-8.52, 2.14, 21.67], [-6.91, 2.15, 20.74], [-8.55, 3.84, 19.95], [-6.93, 3.87, 30.93], [-8.52, 5.59, 30.24], [-6.93, 5.6, 29.26], [-8.52, 3.87, 28.54], [-6.93, 5.6, 26.71], [-8.52, 0.42, 25.99], [-6.93, 3.87, 24.96], [-8.52, 5.6, 24.24], [-6.93, 3.87, 22.41], [-8.53, 5.61, 21.68], [-6.95, 5.6, 20.74], [-8.48, 0.47, 19.91], [-10.12, 0.42, 30.93], [-11.71, 2.14, 30.24], [-10.12, 2.14, 29.26], [-11.71, 0.41, 28.54], [-10.12, 2.14, 26.71], [-11.71, 3.87, 25.99], [-10.12, 0.42, 24.96], [-11.71, 2.14, 24.24], [-10.12, 0.41, 22.4], [-11.71, 2.13, 21.65], [-10.11, 2.13, 20.72], [-11.69, 3.83, 19.95], [-10.12, 3.87, 30.93], [-11.71, 5.59, 30.24], [-10.12, 5.6, 29.26], [-11.71, 3.87, 28.54], [-10.12, 5.6, 26.71], [-11.71, 0.42, 25.99], [-10.12, 3.87, 24.96], [-11.71, 5.6, 24.24], [-10.12, 3.87, 22.41], [-11.72, 5.6, 21.68], [-10.12, 5.6, 20.8], [-11.73, 0.44, 19.88], [-13.31, 0.42, 30.93], [-14.9, 2.14, 30.24], [-13.31, 2.14, 29.26], [-14.9, 0.41, 28.54], [-13.31, 2.14, 26.71], [-14.9, 3.87, 25.99], [-13.31, 0.42, 24.96], [-14.9, 2.14, 24.24], [-13.31, 0.42, 22.4], [-14.91, 2.15, 21.67], [-13.32, 2.14, 20.72], [-14.87, 3.9, 19.92], [-13.31, 3.87, 30.93], [-14.9, 5.59, 30.24], [-13.31, 5.6, 29.26], [-14.9, 3.87, 28.54], [-13.31, 5.6, 26.71], [-14.9, 0.42, 25.99], [-13.31, 3.87, 24.96], [-14.9, 5.6, 24.24], [-13.3, 3.87, 22.41], [-14.9, 5.6, 21.67], [-13.29, 5.6, 20.76], [-14.94, 0.43, 19.93]], "relaxed_positions_A": [[-9.98, 1.15, 7.47], [-11.98, 6.89, 9.24], [-11.98, 2.3, 11.0], [-9.99, 1.12, 14.24], [-12.03, 6.86, 15.97], [-11.98, 2.29, 17.67], [-11.97, 4.6, 7.47], [-13.97, 3.44, 9.24], [-13.97, 5.75, 11.0], [-11.99, 4.64, 14.16], [-14.01, 3.56, 15.93], [-14.05, 5.82, 17.8], [-5.99, 1.15, 7.47], [-7.99, 6.89, 9.24], [-7.99, 2.3, 11.0], [-6.02, 1.17, 14.27], [-7.99, 6.91, 16.0], [-8.05, 2.31, 17.72], [-7.98, 4.6, 7.47], [-9.98, 3.44, 9.24], [-9.98, 5.75, 11.0], [-7.93, 4.62, 14.26], [-10.03, 3.46, 15.9], [-10.03, 5.74, 18.05], [-2.0, 1.15, 7.47], [-4.0, 6.89, 9.24], [-4.0, 2.3, 11.0], [-1.99, 1.19, 14.14], [-3.92, 0.02, 15.92], [-3.93, 2.3, 18.03], [-3.99, 4.6, 7.47], [-6.0, 3.44, 9.24], [-5.99, 5.75, 11.0], [-3.96, 4.59, 14.23], [-5.94, 3.47, 16.0], [-5.9, 5.77, 17.73], [-13.97, 1.15, 7.47], [-0.01, 6.89, 9.24], [-0.01, 2.3, 11.0], [-13.92, 1.21, 14.2], [-15.94, 0.11, 15.94], [0.06, 2.37, 17.84], [-0.01, 4.6, 7.47], [-2.01, 3.44, 9.24], [-2.01, 5.75, 11.0], [-0.06, 4.66, 14.2], [-1.95, 3.39, 15.97], [-1.98, 5.73, 17.67], [-0.56, 0.42, 31.02], [-2.16, 2.15, 30.33], [-0.56, 2.15, 29.35], [-2.16, 0.42, 28.63], [-0.56, 2.15, 26.8], [-2.16, 3.88, 26.08], [-0.56, 0.42, 25.05], [-2.16, 2.15, 24.34], [-0.57, 0.4, 22.49], [-2.16, 2.15, 21.79], [-0.6, 2.14, 20.84], [-2.15, 3.82, 19.89], [-0.56, 3.88, 31.02], [-2.16, 5.6, 30.33], [-0.56, 5.6, 29.35], [-2.16, 3.88, 28.63], [-0.56, 5.61, 26.8], [-2.16, 0.42, 26.08], [-0.56, 3.88, 25.05], [-2.15, 5.6, 24.33], [-0.56, 3.89, 22.48], [-2.15, 5.59, 21.68], [-0.55, 5.59, 20.78], [-2.19, 0.44, 19.98], [-3.75, 0.42, 31.02], [-5.35, 2.15, 30.33], [-3.75, 2.15, 29.35], [-5.35, 0.42, 28.63], [-3.75, 2.15, 26.8], [-5.35, 3.88, 26.08], [-3.75, 0.42, 25.05], [-5.35, 2.15, 24.34], [-3.75, 0.39, 22.5], [-5.34, 2.15, 21.77], [-3.74, 2.14, 20.91], [-5.38, 3.89, 19.97], [-3.75, 3.88, 31.02], [-5.35, 5.6, 30.33], [-3.75, 5.6, 29.35], [-5.35, 3.88, 28.63], [-3.75, 5.61, 26.8], [-5.35, 0.42, 26.08], [-3.75, 3.88, 25.05], [-5.35, 5.6, 24.33], [-3.75, 3.9, 22.48], [-5.36, 5.6, 21.72], [-3.76, 5.59, 20.78], [-5.31, 0.44, 20.0], [-6.94, 0.42, 31.02], [-8.54, 2.15, 30.33], [-6.94, 2.15, 29.35], [-8.54, 0.42, 28.63], [-6.94, 2.15, 26.8], [-8.54, 3.88, 26.08], [-6.94, 0.42, 25.05], [-8.53, 2.15, 24.33], [-6.94, 0.42, 22.49], [-8.53, 2.15, 21.71], [-6.92, 2.14, 20.8], [-8.57, 3.89, 20.0], [-6.94, 3.88, 31.02], [-8.54, 5.6, 30.33], [-6.94, 5.6, 29.35], [-8.54, 3.88, 28.63], [-6.94, 5.61, 26.8], [-8.54, 0.42, 26.08], [-6.94, 3.88, 25.05], [-8.54, 5.61, 24.34], [-6.94, 3.87, 22.49], [-8.54, 5.61, 21.77], [-6.97, 5.6, 20.8], [-8.51, 0.43, 19.96], [-10.13, 0.42, 31.02], [-11.73, 2.15, 30.33], [-10.13, 2.15, 29.35], [-11.73, 0.42, 28.63], [-10.13, 2.15, 26.8], [-11.73, 3.88, 26.08], [-10.13, 0.42, 25.05], [-11.73, 2.15, 24.33], [-10.14, 0.45, 22.49], [-11.73, 2.14, 21.69], [-10.13, 2.14, 20.78], [-11.69, 3.89, 19.99], [-10.13, 3.88, 31.02], [-11.73, 5.6, 30.33], [-10.13, 5.6, 29.35], [-11.73, 3.88, 28.63], [-10.13, 5.61, 26.8], [-11.73, 0.42, 26.08], [-10.13, 3.88, 25.05], [-11.73, 5.61, 24.34], [-10.13, 3.84, 22.5], [-11.72, 5.61, 21.78], [-10.14, 5.6, 20.92], [-11.74, 0.39, 19.91], [-13.33, 0.42, 31.02], [-14.92, 2.15, 30.33], [-13.32, 2.15, 29.35], [-14.92, 0.42, 28.63], [-13.32, 2.15, 26.8], [-14.92, 3.88, 26.08], [-13.32, 0.42, 25.05], [-14.92, 2.15, 24.33], [-13.32, 0.43, 22.48], [-14.93, 2.15, 21.73], [-13.34, 2.14, 20.78], [-14.85, 3.91, 19.98], [-13.33, 3.88, 31.02], [-14.92, 5.6, 30.33], [-13.32, 5.6, 29.35], [-14.92, 3.88, 28.63], [-13.32, 5.61, 26.8], [-14.92, 0.42, 26.08], [-13.32, 3.88, 25.05], [-14.92, 5.6, 24.33], [-13.32, 3.86, 22.49], [-14.91, 5.61, 21.73], [-13.29, 5.6, 20.83], [-14.98, 0.45, 19.98]], "largest_force_eV_per_A": 0.057}, "notes_on_the_results": {"warnings": ["ZrTe₂ has few states at its Fermi level, which its faces, strain or doping can therefore move, and it's calculated without spin–orbit coupling."]}, "run_times": ["structure search with the learned potential PET-MAD and D3 (168 atoms): 111 s on 16 vCPUs (Intel Xeon).", "r²SCAN+rVV10 relaxation of a slab in our DFT code, 2 runs (48 to 168 atoms): 28 to 1,399 s each on 16 vCPUs (Intel Xeon).", "r²SCAN+rVV10 single point of a slab in our DFT code (168 atoms): 996 s on 60 vCPUs (Intel Xeon).", "r²SCAN+rVV10 single point of a slab in our DFT code (48 atoms): 47 s on 16 vCPUs (AMD EPYC).", "r²SCAN+rVV10 relaxation of a slab in our DFT code (120 atoms): 606 s on 16 vCPUs (Intel Xeon).", "r²SCAN+rVV10 single point of a slab in our DFT code (120 atoms): 1,919 s on 16 vCPUs (Intel Xeon)."]}